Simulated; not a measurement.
{"formula": "C10H24AlN3", "space_group": "P-1", "property": "electric field gradients and quadrupole couplings", "method": {"name": "r²SCAN+rVV10", "program": "dft", "known_error": "In our tests on 74 crystals, 83 quadrupole couplings of various elements lay typically 10% from the measured ones, and within 25% four times in five, though small ones can be far off."}, "notes": ["The gradients are for atoms at rest. Vzz is the tensor's principal value of largest size. A coupling is the size of eQVzz/h, for the isotope's tabulated quadrupole moment Q (Stone, IAEA, INDC(NDS)-0833, 2021). A site's number counts its element's sites in the structure's order.", "Our tests had no ²H, and no ¹⁴N in a molecule. Where water or a CH₃, NH₃ or NH₄ group turns, a measured coupling is an average, and can be far smaller.", "The remaining notes are on the crystal's structure and ground state.", "In a crystal of molecules, the gap in r²SCAN+rVV10 was typically 35 to 45% narrower than by G₀W₀ in our tests."], "structure": {"cell": {"a": 8.062, "b": 8.855, "c": 9.568, "alpha": 101.24, "beta": 106.2, "gamma": 109.11}, "sites": [["N", "2i", 0.0099, 0.3597, 0.2856], ["N", "2i", 0.0769, 0.863, 0.6008], ["N", "2i", 0.2591, 0.3325, 0.4736], ["H", "2i", 0.0173, 0.6741, 0.9478], ["H", "2i", 0.0559, 0.5363, 0.169], ["H", "2i", 0.0612, 0.6366, 0.4568], ["H", "2i", 0.0706, 0.1467, 0.8616], ["H", "2i", 0.1029, 0.8108, 0.3853], ["H", "2i", 0.1018, 0.9014, 0.8301], ["H", "2i", 0.1435, 0.0788, 0.3723], ["H", "2i", 0.1826, 0.6087, 0.8929], ["H", "2i", 0.1751, 0.3357, 0.8305], ["H", "2i", 0.2157, 0.2802, 0.2427], ["H", "2i", 0.2107, 0.5138, 0.6265], ["H", "2i", 0.2625, 0.8232, 0.7804], ["H", "2i", 0.2857, 0.8075, 0.5372], ["H", "2i", 0.2493, 0.8939, 0.1944], ["H", "2i", 0.2986, 0.4983, 0.3467], ["H", "2i", 0.3614, 0.359, 0.0922], ["H", "2i", 0.3832, 0.4429, 0.7122], ["H", "2i", 0.3875, 0.1716, 0.026], ["H", "2i", 0.4108, 0.9204, 0.1006], ["H", "2i", 0.4325, 0.5815, 0.6053], ["H", "2i", 0.4211, 0.7154, 0.2557], ["H", "2i", 0.4595, 0.076, 0.2697], ["H", "2i", 0.5012, 0.3519, 0.9814], ["H", "2i", 0.5091, 0.1217, 0.5777], ["Al", "2i", 0.2321, 0.1121, 0.6603], ["C", "2i", 0.036, 0.595, 0.854], ["C", "2i", 0.1165, 0.8119, 0.7412], ["C", "2i", 0.1341, 0.7727, 0.4879], ["C", "2i", 0.1333, 0.1678, 0.4644], ["C", "2i", 0.198, 0.2238, 0.8462], ["C", "2i", 0.2041, 0.3709, 0.3333], ["C", "2i", 0.3215, 0.4741, 0.6108], ["C", "2i", 0.3703, 0.2794, 0.9941], ["C", "2i", 0.4005, 0.9396, 0.2139], ["C", "2i", 0.4985, 0.1474, 0.6912]], "relaxed_in": "r²SCAN+rVV10", "starting_structure": "a measured one from the Crystallography Open Database"}, "values": {"sites": {"N1": {"Vzz_1e21_V_per_m2": -10.6, "asymmetry": 0.11, "isotope": "14N", "quadrupole_coupling_size_MHz": 5.23, "highest_NQR_line_MHz": 4.06}, "N2": {"Vzz_1e21_V_per_m2": -7.23, "asymmetry": 0.22, "isotope": "14N", "quadrupole_coupling_size_MHz": 3.57, "highest_NQR_line_MHz": 2.87}, "N3": {"Vzz_1e21_V_per_m2": -12.0, "asymmetry": 0.04, "isotope": "14N", "quadrupole_coupling_size_MHz": 5.94, "highest_NQR_line_MHz": 4.52}, "H1": {"Vzz_1e21_V_per_m2": 2.56, "asymmetry": 0.07, "isotope": "2H", "quadrupole_coupling_size_MHz": 0.177, "highest_NQR_line_MHz": 0.136}, "H2": {"Vzz_1e21_V_per_m2": 2.75, "asymmetry": 0.06, "isotope": "2H", "quadrupole_coupling_size_MHz": 0.19, "highest_NQR_line_MHz": 0.145}, "H3": {"Vzz_1e21_V_per_m2": 2.68, "asymmetry": 0.05, "isotope": "2H", "quadrupole_coupling_size_MHz": 0.185, "highest_NQR_line_MHz": 0.141}, "H4": {"Vzz_1e21_V_per_m2": 2.81, "asymmetry": 0.07, "isotope": "2H", "quadrupole_coupling_size_MHz": 0.194, "highest_NQR_line_MHz": 0.149}, "H5": {"Vzz_1e21_V_per_m2": 2.78, "asymmetry": 0.08, "isotope": "2H", "quadrupole_coupling_size_MHz": 0.192, "highest_NQR_line_MHz": 0.148}, "H6": {"Vzz_1e21_V_per_m2": 2.48, "asymmetry": 0.05, "isotope": "2H", "quadrupole_coupling_size_MHz": 0.171, "highest_NQR_line_MHz": 0.13}, "H7": {"Vzz_1e21_V_per_m2": 2.59, "asymmetry": 0.1, "isotope": "2H", "quadrupole_coupling_size_MHz": 0.179, "highest_NQR_line_MHz": 0.139}, "H8": {"Vzz_1e21_V_per_m2": 2.75, "asymmetry": 0.06, "isotope": "2H", "quadrupole_coupling_size_MHz": 0.19, "highest_NQR_line_MHz": 0.146}, "H9": {"Vzz_1e21_V_per_m2": 2.83, "asymmetry": 0.07, "isotope": "2H", "quadrupole_coupling_size_MHz": 0.196, "highest_NQR_line_MHz": 0.15}, "H10": {"Vzz_1e21_V_per_m2": 2.46, "asymmetry": 0.03, "isotope": "2H", "quadrupole_coupling_size_MHz": 0.17, "highest_NQR_line_MHz": 0.129}, "H11": {"Vzz_1e21_V_per_m2": 2.62, "asymmetry": 0.06, "isotope": "2H", "quadrupole_coupling_size_MHz": 0.181, "highest_NQR_line_MHz": 0.139}, "H12": {"Vzz_1e21_V_per_m2": 2.63, "asymmetry": 0.06, "isotope": "2H", "quadrupole_coupling_size_MHz": 0.182, "highest_NQR_line_MHz": 0.139}, "H13": {"Vzz_1e21_V_per_m2": 2.78, "asymmetry": 0.07, "isotope": "2H", "quadrupole_coupling_size_MHz": 0.192, "highest_NQR_line_MHz": 0.148}, "H14": {"Vzz_1e21_V_per_m2": 2.76, "asymmetry": 0.02, "isotope": "2H", "quadrupole_coupling_size_MHz": 0.191, "highest_NQR_line_MHz": 0.144}, "H15": {"Vzz_1e21_V_per_m2": 2.64, "asymmetry": 0.05, "isotope": "2H", "quadrupole_coupling_size_MHz": 0.182, "highest_NQR_line_MHz": 0.139}, "H16": {"Vzz_1e21_V_per_m2": 2.8, "asymmetry": 0.01, "isotope": "2H", "quadrupole_coupling_size_MHz": 0.194, "highest_NQR_line_MHz": 0.146}, "H17": {"Vzz_1e21_V_per_m2": 2.78, "asymmetry": 0.08, "isotope": "2H", "quadrupole_coupling_size_MHz": 0.192, "highest_NQR_line_MHz": 0.148}, "H18": {"Vzz_1e21_V_per_m2": 2.79, "asymmetry": 0.02, "isotope": "2H", "quadrupole_coupling_size_MHz": 0.193, "highest_NQR_line_MHz": 0.146}, "H19": {"Vzz_1e21_V_per_m2": 2.8, "asymmetry": 0.02, "isotope": "2H", "quadrupole_coupling_size_MHz": 0.193, "highest_NQR_line_MHz": 0.146}, "H20": {"Vzz_1e21_V_per_m2": 2.69, "asymmetry": 0.06, "isotope": "2H", "quadrupole_coupling_size_MHz": 0.186, "highest_NQR_line_MHz": 0.142}, "H21": {"Vzz_1e21_V_per_m2": 2.79, "asymmetry": 0.07, "isotope": "2H", "quadrupole_coupling_size_MHz": 0.193, "highest_NQR_line_MHz": 0.148}, "H22": {"Vzz_1e21_V_per_m2": 2.79, "asymmetry": 0.02, "isotope": "2H", "quadrupole_coupling_size_MHz": 0.193, "highest_NQR_line_MHz": 0.146}, "H23": {"Vzz_1e21_V_per_m2": 2.79, "asymmetry": 0.03, "isotope": "2H", "quadrupole_coupling_size_MHz": 0.193, "highest_NQR_line_MHz": 0.146}, "H24": {"Vzz_1e21_V_per_m2": 2.83, "asymmetry": 0.07, "isotope": "2H", "quadrupole_coupling_size_MHz": 0.195, "highest_NQR_line_MHz": 0.15}, "Al": {"Vzz_1e21_V_per_m2": 4.92, "asymmetry": 0.46, "Vzz_axis": "towards a neighbouring N", "isotope": "27Al", "quadrupole_coupling_size_MHz": 17.4, "highest_NQR_line_MHz": 5.03}, "C1": {"Vzz_1e21_V_per_m2": 2.26, "asymmetry": 0.07}, "C2": {"Vzz_1e21_V_per_m2": -2.38, "asymmetry": 0.73}, "C3": {"Vzz_1e21_V_per_m2": 3.17, "asymmetry": 0.15}, "C4": {"Vzz_1e21_V_per_m2": -4.91, "asymmetry": 0.7}, "C5": {"Vzz_1e21_V_per_m2": -2.35, "asymmetry": 0.32}, "C6": {"Vzz_1e21_V_per_m2": -2.15, "asymmetry": 0.72}, "C7": {"Vzz_1e21_V_per_m2": 2.43, "asymmetry": 0.1}, "C8": {"Vzz_1e21_V_per_m2": 0.36, "asymmetry": 0.25}, "C9": {"Vzz_1e21_V_per_m2": 0.3, "asymmetry": 0.21}, "C10": {"Vzz_1e21_V_per_m2": -2.5, "asymmetry": 0.3}}}, "ground_state": {"method": "r²SCAN+rVV10", "program": "dft", "energy_above_hull_meV_per_atom": 193, "magnetic_order": "none"}, "notes_on_the_results": {"notes": ["By Löwdin's projections, Al's p orbital along the axis of Vzz holds 0.33 electrons, and the two across it 0.50 each on average. These counts move charge from anions to cations, so they compare only between sites with like neighbours, and to about 0.03 electron. In our tests an imbalance of under 0.2 electron followed the gradient poorly.", "The remaining notes are on the crystal's structure and ground state.", "Its volume ends 5% smaller than in the measured structure from which it began. The calculation leaves out thermal and zero-point expansion."]}, "run_times": {"this_property": ["r²SCAN+rVV10 single point with electric field gradients (76 atoms, 80 k-points): 30 s on 16 vCPUs (AMD EPYC).", "r²SCAN+rVV10 single point (76 atoms, 80 k-points): 49 s on 16 vCPUs (AMD EPYC).", "Together these used 21 vCPU-minutes."]}}